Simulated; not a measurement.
{"formula": "La2MgSnO6", "space_group": "P2_1/c", "property": "infrared spectrum", "method": {"name": "r²SCAN, from the harmonic vibrations at Γ and the Born charges", "program": "dft", "known_error": "In our tests of r²SCAN on 200 measured infrared and Raman lines of 41 crystals, half of the frequencies were within 1.6% and nine in ten within 7%, soft ones worst, but no intensity was compared with a measurement."}, "notes": ["By symmetry, the optical modes are 12Ag + 12Bg, seen in Raman spectra alone; and 17Au + 16Bu, seen in infrared spectra alone.", "Only a few kinds of bond are examined in naming a mode's motion, so it may also stretch others.", "The lines are at their harmonic, transverse frequencies. Stability away from Γ wasn't calculated. Intensities are areas, averaged over directions and for a mole of the formula as it's written. A relative one has the largest as 100, and is null where symmetry forbids the line. Brackets give the direction of the field that is absorbed. Only the main shares of the kinetic energy are given.", "The values leave out spin–orbit coupling.", "The remaining notes are on the crystal's structure and ground state.", "The gap in r²SCAN is typically 20 to 30% too narrow, by our tests."], "caution": "The crystal's structure or ground state is in some doubt; see the notes after the results.", "values": {"infrared_active_lines": 33, "strongest_line_cm-1": 358, "its_intensity_km_per_mol": 1266, "total_intensity_km_per_mol": 8072, "highest_polar_longitudinal_frequency_cm-1": 652, "lines": [{"frequency_cm-1": 86, "symmetry": "Au (∥ b)", "relative_intensity": 0, "raman_active": false, "kinetic_energy": "La 84%"}, {"frequency_cm-1": 94, "symmetry": "Ag", "relative_intensity": null, "raman_active": true, "kinetic_energy": "La 92%"}, {"frequency_cm-1": 106, "symmetry": "Bg", "relative_intensity": null, "raman_active": true, "kinetic_energy": "La 98%"}, {"frequency_cm-1": 112, "symmetry": "Au (∥ b)", "relative_intensity": 3, "raman_active": false, "kinetic_energy": "La 72%, Sn 21%"}, {"frequency_cm-1": 112, "symmetry": "Bu (⊥ b)", "relative_intensity": 1, "raman_active": false, "kinetic_energy": "La 68%, Sn 26%"}, {"frequency_cm-1": 126, "symmetry": "Ag", "relative_intensity": null, "raman_active": true, "kinetic_energy": "La 67%, O 33%"}, {"frequency_cm-1": 130, "symmetry": "Ag", "relative_intensity": null, "raman_active": true, "kinetic_energy": "La 95%"}, {"frequency_cm-1": 143, "symmetry": "Bg", "relative_intensity": null, "raman_active": true, "kinetic_energy": "La 98%"}, {"frequency_cm-1": 148, "symmetry": "Bu (⊥ b)", "relative_intensity": 43, "raman_active": false, "kinetic_energy": "O 39%, La 38%, Sn 20%"}, {"frequency_cm-1": 152, "symmetry": "Au (∥ b)", "relative_intensity": 29, "raman_active": false, "kinetic_energy": "Sn 40%, La 30%, O 26%"}, {"frequency_cm-1": 157, "symmetry": "Bu (⊥ b)", "relative_intensity": 43, "raman_active": false, "kinetic_energy": "La 38%, Sn 32%, O 27%"}, {"frequency_cm-1": 157, "symmetry": "Bg", "relative_intensity": null, "raman_active": true, "kinetic_energy": "La 86%"}, {"frequency_cm-1": 164, "symmetry": "Bg", "relative_intensity": null, "raman_active": true, "kinetic_energy": "O 98%"}, {"frequency_cm-1": 166, "symmetry": "Bu (⊥ b)", "relative_intensity": 9, "raman_active": false, "kinetic_energy": "Sn 42%, La 28%, O 21%"}, {"frequency_cm-1": 170, "symmetry": "Au (∥ b)", "relative_intensity": 14, "raman_active": false, "kinetic_energy": "La 41%, O 29%, Sn 20%"}, {"frequency_cm-1": 184, "symmetry": "Au (∥ b)", "relative_intensity": 1, "raman_active": false, "kinetic_energy": "Sn 82%, O 15%"}, {"frequency_cm-1": 192, "symmetry": "Ag", "relative_intensity": null, "raman_active": true, "kinetic_energy": "O 61%, La 39%"}, {"frequency_cm-1": 203, "symmetry": "Bg", "relative_intensity": null, "raman_active": true, "kinetic_energy": "O 99%"}, {"frequency_cm-1": 249, "symmetry": "Au (∥ b)", "relative_intensity": 1, "raman_active": false, "kinetic_energy": "O 80%, Sn 17%"}, {"frequency_cm-1": 256, "symmetry": "Au (∥ b)", "relative_intensity": 0, "raman_active": false, "kinetic_energy": "O 81%, Mg 15%"}, {"frequency_cm-1": 258, "symmetry": "Ag", "relative_intensity": null, "raman_active": true, "kinetic_energy": "O 98%"}, {"frequency_cm-1": 263, "symmetry": "Bu (⊥ b)", "relative_intensity": 3, "raman_active": false, "kinetic_energy": "O 70%, Mg 19%"}, {"frequency_cm-1": 267, "symmetry": "Bu (⊥ b)", "relative_intensity": 37, "raman_active": false, "kinetic_energy": "O 68%, Sn 28%"}, {"frequency_cm-1": 278, "symmetry": "Bu (⊥ b)", "relative_intensity": 40, "raman_active": false, "kinetic_energy": "O 48%, Sn 39%"}, {"frequency_cm-1": 280, "symmetry": "Au (∥ b)", "relative_intensity": 60, "raman_active": false, "kinetic_energy": "O 57%, Sn 23%, Mg 19%"}, {"frequency_cm-1": 299, "symmetry": "Ag", "relative_intensity": null, "raman_active": true, "kinetic_energy": "O 97%"}, {"frequency_cm-1": 308, "symmetry": "Au (∥ b)", "relative_intensity": 19, "raman_active": false, "kinetic_energy": "Mg 51%, O 31%, Sn 18%"}, {"frequency_cm-1": 309, "symmetry": "Bg", "relative_intensity": null, "raman_active": true, "kinetic_energy": "O 92%"}, {"frequency_cm-1": 321, "symmetry": "Au (∥ b)", "relative_intensity": 13, "raman_active": false, "kinetic_energy": "O 51%, Mg 33%"}, {"frequency_cm-1": 325, "symmetry": "Ag", "relative_intensity": null, "raman_active": true, "kinetic_energy": "O 99%"}, {"frequency_cm-1": 332, "symmetry": "Bu (⊥ b)", "relative_intensity": 20, "raman_active": false, "kinetic_energy": "Mg 49%, O 37%"}, {"frequency_cm-1": 333, "symmetry": "Bu (⊥ b)", "relative_intensity": 7, "raman_active": false, "kinetic_energy": "O 52%, Mg 31%, Sn 16%"}, {"frequency_cm-1": 341, "symmetry": "Au (∥ b)", "relative_intensity": 4, "raman_active": false, "kinetic_energy": "O 73%, Mg 23%"}, {"frequency_cm-1": 348, "symmetry": "Bg", "relative_intensity": null, "raman_active": true, "kinetic_energy": "O 96%"}, {"frequency_cm-1": 351, "symmetry": "Bu (⊥ b)", "relative_intensity": 64, "raman_active": false, "kinetic_energy": "Mg 50%, O 44%", "motion": "stretches Mg–O"}, {"frequency_cm-1": 353, "symmetry": "Au (∥ b)", "relative_intensity": 26, "raman_active": false, "kinetic_energy": "Mg 86%", "motion": "stretches Mg–O"}, {"frequency_cm-1": 358, "symmetry": "Bu (⊥ b)", "relative_intensity": 100, "raman_active": false, "kinetic_energy": "O 59%, Mg 37%", "motion": "stretches Mg–O"}, {"frequency_cm-1": 372, "symmetry": "Bu (⊥ b)", "relative_intensity": 14, "raman_active": false, "kinetic_energy": "Mg 68%, O 24%", "motion": "stretches Mg–O"}, {"frequency_cm-1": 402, "symmetry": "Bg", "relative_intensity": null, "raman_active": true, "kinetic_energy": "O 99%"}, {"frequency_cm-1": 404, "symmetry": "Au (∥ b)", "relative_intensity": 6, "raman_active": false, "kinetic_energy": "O 60%, Mg 29%"}, {"frequency_cm-1": 407, "symmetry": "Ag", "relative_intensity": null, "raman_active": true, "kinetic_energy": "O 100%"}, {"frequency_cm-1": 412, "symmetry": "Ag", "relative_intensity": null, "raman_active": true, "kinetic_energy": "O 100%"}, {"frequency_cm-1": 443, "symmetry": "Bu (⊥ b)", "relative_intensity": 0, "raman_active": false, "kinetic_energy": "O 89%"}, {"frequency_cm-1": 459, "symmetry": "Bg", "relative_intensity": null, "raman_active": true, "kinetic_energy": "O 100%", "motion": "stretches Sn–O and Mg–O"}, {"frequency_cm-1": 468, "symmetry": "Ag", "relative_intensity": null, "raman_active": true, "kinetic_energy": "O 100%", "motion": "stretches Sn–O"}, {"frequency_cm-1": 474, "symmetry": "Ag", "relative_intensity": null, "raman_active": true, "kinetic_energy": "O 100%", "motion": "stretches Sn–O"}, {"frequency_cm-1": 500, "symmetry": "Bg", "relative_intensity": null, "raman_active": true, "kinetic_energy": "O 100%"}, {"frequency_cm-1": 505, "symmetry": "Au (∥ b)", "relative_intensity": 3, "raman_active": false, "kinetic_energy": "O 81%, Mg 17%", "motion": "stretches Mg–O"}, {"frequency_cm-1": 559, "symmetry": "Bu (⊥ b)", "relative_intensity": 1, "raman_active": false, "kinetic_energy": "O 93%", "motion": "stretches Sn–O"}, {"frequency_cm-1": 561, "symmetry": "Au (∥ b)", "relative_intensity": 1, "raman_active": false, "kinetic_energy": "O 91%", "motion": "stretches Sn–O"}, {"frequency_cm-1": 562, "symmetry": "Au (∥ b)", "relative_intensity": 29, "raman_active": false, "kinetic_energy": "O 93%", "motion": "stretches Sn–O"}, {"frequency_cm-1": 568, "symmetry": "Bu (⊥ b)", "relative_intensity": 25, "raman_active": false, "kinetic_energy": "O 93%", "motion": "stretches Sn–O and Mg–O"}, {"frequency_cm-1": 582, "symmetry": "Au (∥ b)", "relative_intensity": 0, "raman_active": false, "kinetic_energy": "O 92%", "motion": "stretches Sn–O"}, {"frequency_cm-1": 588, "symmetry": "Bu (⊥ b)", "relative_intensity": 20, "raman_active": false, "kinetic_energy": "O 94%", "motion": "stretches Sn–O and Mg–O"}, {"frequency_cm-1": 597, "symmetry": "Bg", "relative_intensity": null, "raman_active": true, "kinetic_energy": "O 98%", "motion": "stretches Sn–O and Mg–O"}, {"frequency_cm-1": 644, "symmetry": "Bg", "relative_intensity": null, "raman_active": true, "kinetic_energy": "O 100%", "motion": "stretches Sn–O"}, {"frequency_cm-1": 655, "symmetry": "Ag", "relative_intensity": null, "raman_active": true, "kinetic_energy": "O 100%", "motion": "stretches Sn–O and Mg–O"}]}, "structure": {"cell": {"a": 5.64, "b": 5.732, "c": 9.804, "beta": 124.98}, "sites": [["La", "4e", 0.2389, 0.0412, 0.7496], ["Mg", "2a", 0, 0, 0], ["Sn", "2d", 0.5, 0, 0.5], ["O", "4e", 0.1613, 0.2066, 0.4519], ["O", "4e", 0.245, 0.7097, 0.4507], ["O", "4e", 0.3426, 0.0268, 0.2516]], "relaxed_in": "r²SCAN", "starting_structure": "a calculated one from the Materials Project"}, "ground_state": {"method": "r²SCAN", "program": "dft", "energy_above_hull_meV_per_atom": 0, "magnetic_order": "none"}, "notes_on_the_results": {"notes": ["The Born charges, as means over directions and each element's atoms, are 4.19 for La, 2.21 for Mg, 3.80 for Sn and −2.40 for O.", "The remaining notes are on the crystal's structure and ground state.", "Learned potentials relaxed some other structures of this formula and put them higher, and DFT didn't calculate them, so one may still be lower."]}, "run_times": {"this_property": ["r²SCAN DFPT Γ-point phonons, permittivity and Born charges with their ground state (20 atoms, 36 k-points, further k-points of its own for the field's response): 45 s on 16 vCPUs (AMD EPYC)."]}}